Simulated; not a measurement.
{"formula": "La4SeS3", "space_group": "Pm-3m", "property": "optical response and colour of a metal", "method": {"name": "r²SCAN+rVV10", "program": "dft", "known_error": "In our tests on 21 metals, its reflectance near 633 nm missed the measured one by 4 percentage points in the median, but by 19 to 28 in copper, TiN and AuAl₂, and in an earlier test by 38 in VN."}, "notes": ["The spectrum is that of independent particles, without local fields or spin–orbit coupling. The free electrons' damping isn't calculated, but taken as 0.1 eV. The transitions between bands are smeared by 0.1 eV, and their lifetimes, which would smooth peaks and dips, are left out.", "A reflectance is a flat surface's at normal incidence, and the colour is that of its mirror reflection in daylight. They and ε are means over polarisations. The film is free-standing and has that mean ε, and the sunlight is AM1.5G. The sphere is far smaller than the wavelength, and a value for a range is a mean over photon energy. The dip is the lowest clear local minimum from 390 to 750 nm, and its place is only rough.", "r²SCAN+rVV10 misplaces the f levels of La, so the transitions from or to them are unreliable.", "The lowest plasmon is taken as the first energy at which ε₁ rises through zero with an ε₂ under 2, or under 5 if that zero is sharp. The strongest peak of energy loss can lie far higher. Over 8 eV ε₁ often grazes zero, so the plasmon can be many eV wide, and another zero could have counted. Its energy hasn't been tested against measurement."], "caution": "The crystal's structure or ground state is in some doubt; see the notes after the results.", "structure": {"cell": {"a": 5.925}, "sites": [["La", "1a", 0, 0, 0], ["La", "3c", 0, 0.5, 0.5], ["Se", "1b", 0.5, 0.5, 0.5], ["S", "3d", 0.5, 0, 0]], "relaxed_in": "r²SCAN+rVV10", "starting_structure": "a calculated one from the Alexandria database"}, "values": {"unscreened_plasma_energy_of_free_electrons_eV": 5.7, "lowest_plasmon_eV": 11.75, "interband_onset_eV": null, "reflectance_percent": {"450 nm": 25, "550 nm": 22, "633 nm": 59, "650 nm": 64}, "permittivity_at_633_nm": {"ε1": -2.9, "ε2": 2.1}, "dip_in_reflectance": {"wavelength_nm": 520, "reflectance_percent": 17}, "interband_ε2": {"0.5 eV": 8.2, "0.75 eV": 4.8, "1 eV": 2.9, "1.25 eV": 2.0, "1.5 eV": 1.8, "2 eV": 1.6, "3 eV": 2.0, "5 eV": 4.4}, "plasmonic_quality_−ε1/ε2_at_633_nm": 1.4, "colour_CIELAB": {"L*": 61, "a*": 29, "b*": 10, "C*": 31}, "sunlight_absorbed_by_an_opaque_piece_percent": 38, "daylight_through_a_10_nm_film_percent": 76, "absorption_of_a_small_sphere_in_water_um2_per_um3": {"400 to 700 nm": 45, "700 to 1350 nm": 12}, "mean_interband_ε2_from_800_to_2500_nm": 3.6}, "ground_state": {"method": "r²SCAN+rVV10", "program": "dft", "energy_above_hull_meV_per_atom": 17, "magnetic_order": "none"}, "notes_on_the_results": {"notes": ["The mean ε₁ first rises through zero at 2.26 eV, but with an ε₂ of 2.3 that is too damped to count as a plasmon. With such a loss a zero counts only if its width is under a fifth of its energy, and this one's width is 0.57 eV. The lowest zero that is sharp, or has little loss, is the plasmon at 11.75 eV.", "Up to 8 eV, the mean ε₂ of the transitions between bands has local peaks of 3.8 at 2.6 eV and 9.1 at 6.1 eV. It is already over 1 at 0.3 eV, the lowest energy that is looked at, so no onset is given. But it falls under 1 higher up. Counting only energies below 5 eV, it stays there longest from 3.44 eV, and that stretch ends at 3.64 eV. A clear window, in which it stays under 1 just above the plasmon, is looked for only where the plasmon lies under 5 eV.", "Between 0.5 and 5 eV, a small sphere of it in water absorbs with its most prominent peak at 1.92 eV, where its cross-section for each volume is 95 μm² per μm³ and ε is −3.3 + 2.1i. The sphere's plasmon needs ε₁ near −3.5 and a small ε₂.", "The remaining notes are on the crystal's structure and ground state.", "Another structure of this formula, one from Alexandria in space group Cmmm, lies 13 meV per atom below the crystal."]}, "run_times": {"this_property": ["r²SCAN+rVV10 single point with independent-particle optics (8 atoms, 500 k-points, 147 bands, k·p interpolation between the k-points): 58 s on 4 vCPUs (AMD EPYC)."]}}